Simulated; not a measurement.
{"formula": "RbEuPO4", "space_group": "Pnma", "property": "magnetic ground state among collinear orders", "method": {"name": "r²SCAN", "program": "dft", "known_error": "On compounds whose moments are Eu's in our tests, it told rightly whether a magnet has a net moment or is an antiferromagnet in 40 of 65, gave a net moment to 25 of the 51 antiferromagnets, and gave moments to all 6 that have no magnetic order. Its competing phases and elements may have used one too. Put on one zero, their energies agreed within 0.13 meV per atom in nine of ten, but about one magnetic run in fifty ended in another state."}, "notes": ["The moments are spins alone, and a site's is that within a sphere whose radius is about 0.4 of its atom's shortest bond.", "r²SCAN can make the volume of a compound of divalent Eu 5% too small.", "r²SCAN puts europium's filled 4f states too high, so the real gap may be much wider than r²SCAN's."], "caution": "Some of these results are doubtful; see the notes after them.", "structure": {"cell": {"a": 7.511, "b": 5.595, "c": 9.776}, "sites": [["Rb", "4c", 0.1483, 0.25, 0.0852], ["Eu", "4c", 0.0019, 0.25, 0.693], ["P", "4c", 0.2217, 0.25, 0.4151], ["O", "4c", 0.0168, 0.25, 0.4235], ["O", "4c", 0.2981, 0.25, 0.5628], ["O", "8d", 0.2161, 0.5226, 0.8383]], "relaxed_in": "r²SCAN", "starting_structure": "a calculated one from the Materials Project"}, "values": {"magnetic_order": "ferromagnetic", "kind_of_order_is_decided_in_this_method": false, "net_moment_μB_per_formula_unit": 7.0, "magnetisation_T": 0.79, "site_moments_μB": {"Eu": 6.8}, "list_of_orders": [{"order": "parallel spins", "energy_meV_per_magnetic_atom": 0}, {"order": "spins opposed in none of the Eu–Eu pairs at 3.92 Å, all at 4.70 Å and none at 5.59 Å", "energy_meV_per_magnetic_atom": 0.3}, {"order": "spins opposed in none of the Eu–Eu pairs at 3.92 Å, half at 4.70 Å and all at 5.59 Å", "energy_meV_per_magnetic_atom": 0.4}, {"order": "spins opposed in half of the Eu–Eu pairs at 3.92 Å, none at 4.70 Å and none at 5.59 Å", "energy_meV_per_magnetic_atom": 0.5}, {"order": "spins opposed in all of the Eu–Eu pairs at 3.92 Å, none at 4.70 Å and none at 5.59 Å", "energy_meV_per_magnetic_atom": 0.9}]}, "ground_state": {"method": "r²SCAN", "program": "dft", "energy_above_hull_meV_per_atom": 0}, "notes_on_the_results": {"notes": ["By their coarse meshes of k-points, the list's energies can be several meV off.", "The lowest orders that were compared lie within 1 meV per magnetic atom of each other, so in this method the crystal would order only below about 10 K, if at all, unless other pairs of spins couple more strongly.", "The magnetic order is undecided, since the lowest states are too close to rank with confidence. One of them has opposed spins and no net moment, and the values are for another.", "This is the lowest state found from ten collinear starts. The list's distances and energies, per Eu, are from rougher runs with fewer k-points, on the structure relaxed from parallel spins. With the full k-points, and relaxed only where that promised a gain, the best other state lies 0.3 meV per Eu higher. The gap depends on the order: in r²SCAN and on the same k-points, another state, with opposed spins and no net moment, has a gap that is 0.18 eV wider. The list leaves out further states, from +0.5 up."]}}